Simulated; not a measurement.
{"material": "amorphous SiO₂/largely crystalline HfO₂ with an oxide layer of V, at 3.6×10¹⁴ cations/cm²", "family": "thinner and thicker dipole layers between amorphous silica and largely crystalline hafnia", "design": {"dopant": "V", "codopant": null, "share": 50, "cations": 4}, "added_cations_1e14_per_cm2": {"V": 3.63}, "method": "Learned potentials made this structure. NEP89 quenched the two films, and PET-MAD relaxed them, and then, with every mass set to 25 u, melted the middle of the stack at 5000 K, held it at 3200 K for 4.5 ps, cooled it to 1400 K in 9 ps and then to 100 K, and relaxed it. r²SCAN at 500 eV (PAW, Γ point, dipole correction) then relaxed it for up to 12 steps, towards 0.12 eV/Å. Atoms tagged 0 stayed where the potentials put them, and those tagged 2 moved as one body. The undoped stacks' and crystalline oxides' values were calculated beforehand in the DFT code, with the same PAW files. A threshold shift is the vacuum step of a blank, which is the same stack with a layer of HfO₂, less this stack's. The blank's layer has as many cations as this one. What HSE06 adds to the blank is taken from a blank with eight. No cell was tested for whether bonds still join the silica to the hafnia.", "check_against_measurements": "At this dose the method failed its check. With La, Al and Y, mean shifts from the blank were 0.165 V off, where predicting no shift gives 0.166, though the three came out in the measured order. From the stack with no layer, which wasn't the check's zero, they were 0.05 V off. The measured values were interpolated or scaled from other doses, and the other elements and quantities are unchecked at this one. No measured shift was compared for V.", "limits": "There is no silicon channel, gate metal or fixed charge, and the layer was put at the interface by hand. The potentials have no explicit long-range electrostatics. PET-MAD's energies favour large dipoles more than r²SCAN's do, so it probably exaggerates differences between layers. The slab's free faces can set its gap. The melt's height is fixed by an assumed volume for each oxide, which the added thickness mostly repeats.", "note": "This is one small glass. Its step scatters from glass to glass by 0.6 to 1.2 V, depending on the layer, so only the mean of many is a prediction. A state's shares are as the DFT code divides it among the atoms, and another division would give other shares.", "zero_of_the_shifts": "The blank only adds HfO₂ to HfO₂, which should shift nothing, yet its vacuum step lies 0.21 ± 0.05 V from that of the stack with no layer, for an unknown cause. So the zero of these shifts is unsure by about that much, and those from the blank were mostly more negative than the measured ones. This layer's mean shift is negative from the blank and positive from the stack with no layer, so the calculation doesn't show which way it moves a threshold.", "threshold_shift_of_all_cells_V": {"mean": -0.183, "standard_error": 0.064, "cells": 127, "mean_from_the_stack_with_no_layer": 0.032}, "r2SCAN": {"vacuum_step_hafnia_less_silica_eV": -2.096, "slab_gap_eV": 1.921, "highest_filled_state_shares": {"Si": 0.0, "O": 0.94, "Hf": 0.05, "V": 0.01}, "lowest_empty_state_shares": {"Si": 0.0, "O": 0.24, "Hf": 0.03, "V": 0.73}, "threshold_shift_V": 0.537, "largest_force_left_eV_per_angstrom": 0.075, "dopants": {"V": {"effective_coordination_number": 4.18, "oxygen_bond_angstrom": 1.756, "share_of_its_oxygens_on_Si": 0.06, "share_of_its_oxygens_on_Hf": 0.82}}, "Si_O_Si_bridges": 46, "oxygens_on_one_Si": 4, "O_O_bonds": 0}, "structure_from_the_learned_potentials": {"cell_angstrom": [10.5, 10.5, 28.0], "elements": "Si O Si O Si O Si Si O O O Si O Si O O O Si O O O O Si O Si O O O O Si O O O O O O Si Si Si Si Si O O O O O Si O O O O O O O O O Si O O O Si Si O O O Si O Si O O Si Si O O Hf Hf O O Hf O Hf O O O O Hf Hf O Hf O Hf O O Hf O O O O O Hf O Hf O O O O Hf O O O O Hf O O Hf O O Hf Hf O O Hf O Hf Hf O Hf O O O Hf O O O Hf O O O O O O Hf Hf O V O O V O V O O O O O V O O", "tags": "01010000111111011111110110011001001011101000011110000010000101001101001012122112212112211222111221112121111122121111221112221212122122122212122211111111111111", "positions_angstrom": [[3.743, 9.258, 7.185], [5.215, 3.505, 10.839], [0.996, 9.025, 6.343], [3.56, 1.535, 10.638], [5.669, 6.847, 7.351], [3.729, 0.395, 7.398], [1.188, 6.043, 6.024], [9.689, 3.949, 5.792], [7.579, 9.646, 12.307], [10.39, 6.437, 12.377], [9.767, 3.832, 12.522], [8.727, 1.26, 9.249], [1.182, 7.809, 10.358], [1.465, 3.888, 10.628], [6.398, 7.084, 8.776], [5.441, 7.841, 11.858], [7.044, 1.26, 19.147], [5.456, 6.808, 13.19], [0.286, 4.63, 9.827], [8.932, 10.429, 10.146], [5.553, 5.251, 12.696], [1.074, 2.303, 10.715], [3.985, 4.706, 6.145], [9.185, 1.193, 12.42], [2.056, 1.04, 10.956], [5.349, 4.508, 5.219], [6.988, 3.467, 7.053], [8.793, 2.541, 10.256], [1.841, 0.618, 12.519], [10.188, 5.199, 8.458], [9.614, 4.097, 7.42], [10.166, 9.133, 12.106], [8.946, 6.193, 8.742], [3.477, 3.138, 6.383], [1.655, 4.538, 12.107], [4.702, 2.614, 8.465], [6.33, 4.345, 11.594], [7.056, 8.14, 12.083], [4.093, 2.9, 9.923], [4.295, 1.884, 7.081], [8.79, 2.698, 11.905], [2.595, 9.152, 6.035], [4.532, 5.652, 7.395], [8.241, 4.316, 5.087], [0.747, 9.041, 7.954], [2.855, 3.949, 9.801], [0.327, 4.974, 12.993], [7.942, 7.605, 10.818], [7.046, 7.261, 13.488], [8.18, 1.117, 6.049], [0.695, 7.567, 5.676], [9.844, 1.242, 8.058], [0.072, 10.287, 5.855], [0.232, 5.026, 5.206], [1.71, 10.304, 10.019], [2.716, 5.594, 5.62], [6.854, 4.629, 5.901], [5.634, 1.477, 6.268], [7.288, 1.22, 8.459], [7.295, 3.24, 12.275], [9.772, 1.103, 6.407], [9.003, 10.215, 11.76], [5.046, 8.304, 6.848], [3.22, 8.6, 8.578], [7.167, 5.178, 10.484], [7.63, 6.498, 9.673], [6.85, 6.189, 6.411], [1.726, 8.88, 9.251], [0.929, 5.877, 7.635], [10.278, 2.436, 5.608], [0.639, 7.828, 11.929], [7.044, 1.832, 6.963], [10.123, 3.236, 17.284], [3.148, 3.098, 20.9], [5.708, 1.153, 17.673], [1.9, 6.59, 22.487], [6.003, 4.844, 22.911], [7.149, 4.697, 18.56], [2.962, 10.076, 18.775], [0.753, 4.84, 22.913], [1.9, 3.092, 22.487], [6.853, 9.812, 17.31], [8.398, 3.091, 20.901], [4.554, 6.984, 17.359], [9.894, 6.425, 17.272], [9.812, 8.34, 21.383], [7.15, 3.092, 22.487], [2.336, 3.026, 16.68], [3.049, 3.182, 18.775], [0.755, 8.34, 22.907], [4.562, 8.344, 21.382], [5.677, 10.094, 21.097], [4.346, 4.978, 19.151], [5.646, 5.243, 17.329], [6.912, 6.981, 17.43], [0.755, 1.342, 22.91], [8.397, 6.595, 20.9], [9.62, 1.331, 19.161], [2.966, 9.92, 14.758], [2.484, 7.929, 14.764], [3.196, 4.846, 22.859], [8.447, 6.449, 18.759], [0.426, 6.588, 21.097], [4.304, 1.313, 19.227], [1.769, 8.25, 18.873], [1.846, 4.844, 18.485], [8.29, 10.125, 18.796], [9.426, 8.302, 19.121], [0.428, 3.092, 21.096], [3.146, 10.091, 20.899], [4.315, 7.101, 14.269], [9.812, 4.84, 21.384], [4.152, 4.631, 15.549], [4.303, 8.372, 19.287], [0.451, 1.274, 17.32], [0.855, 1.177, 15.214], [8.447, 1.346, 22.858], [1.899, 10.09, 22.484], [0.383, 8.43, 17.282], [4.73, 3.102, 17.507], [4.511, 9.951, 17.46], [9.813, 1.343, 21.383], [6.004, 1.342, 22.912], [7.148, 6.593, 22.486], [8.51, 3.092, 18.745], [3.197, 8.342, 22.857], [2.976, 6.635, 18.638], [3.196, 1.344, 22.852], [2.03, 6.67, 16.669], [8.444, 4.843, 22.855], [4.562, 4.844, 21.383], [9.525, 4.809, 19.331], [8.448, 8.343, 22.859], [8.396, 10.094, 20.901], [0.697, 4.992, 16.667], [5.676, 3.093, 21.098], [3.147, 6.593, 20.9], [6.005, 8.345, 22.91], [7.506, 2.303, 17.066], [0.424, 10.091, 21.097], [9.657, 10.15, 17.264], [4.564, 1.342, 21.381], [7.15, 10.093, 22.488], [5.676, 6.594, 21.096], [7.06, 2.904, 15.478], [1.92, 7.912, 12.911], [1.822, 1.527, 18.812], [2.152, 0.806, 14.218], [3.174, 2.221, 14.312], [5.807, 8.425, 18.011], [6.784, 4.577, 15.752], [6.805, 8.485, 19.357], [0.602, 4.997, 14.616], [0.638, 8.376, 15.371], [5.451, 1.951, 15.515], [3.853, 3.052, 15.747], [8.317, 2.574, 14.582], [1.682, 10.098, 17.236]]}, "structure_after_r2SCAN": {"cell_angstrom": [10.5, 10.5, 28.0], "elements": "Si O Si O Si O Si Si O O O Si O Si O O O Si O O O O Si O Si O O O O Si O O O O O O Si Si Si Si Si O O O O O Si O O O O O O O O O Si O O O Si Si O O O Si O Si O O Si Si O O Hf Hf O O Hf O Hf O O O O Hf Hf O Hf O Hf O O Hf O O O O O Hf O Hf O O O O Hf O O O O Hf O O Hf O O Hf Hf O O Hf O Hf Hf O Hf O O O Hf O O O Hf O O O O O O Hf Hf O V O O V O V O O O O O V O O", "tags": "01010000111111011111110110011001001011101000011110000010000101001101001012122112212112211222111221112121111122121111221112221212122122122212122211111111111111", "positions_angstrom": [[3.743, 9.258, 7.185], [5.334, 3.413, 10.842], [0.996, 9.025, 6.343], [3.607, 1.525, 10.608], [5.669, 6.847, 7.351], [3.729, 0.395, 7.398], [1.188, 6.043, 6.024], [9.689, 3.949, 5.792], [7.684, 9.66, 12.323], [10.462, 6.478, 12.354], [9.859, 3.888, 12.416], [8.726, 1.265, 9.238], [1.181, 7.789, 10.294], [1.532, 3.906, 10.58], [6.398, 7.084, 8.776], [5.561, 7.87, 11.812], [7.463, 1.361, 18.892], [5.589, 6.804, 13.103], [0.33, 4.633, 9.806], [8.952, 10.44, 10.138], [5.608, 5.247, 12.634], [1.126, 2.323, 10.661], [3.985, 4.706, 6.145], [9.29, 1.219, 12.383], [2.096, 1.05, 10.88], [5.349, 4.508, 5.219], [6.988, 3.467, 7.053], [8.791, 2.555, 10.243], [1.914, 0.609, 12.439], [10.188, 5.199, 8.458], [9.614, 4.097, 7.42], [10.259, 9.159, 12.075], [8.946, 6.193, 8.742], [3.477, 3.138, 6.383], [1.748, 4.568, 12.048], [4.702, 2.614, 8.465], [6.408, 4.322, 11.576], [7.171, 8.163, 12.045], [4.157, 2.897, 9.931], [4.295, 1.884, 7.081], [8.879, 2.721, 11.882], [2.595, 9.152, 6.035], [4.532, 5.652, 7.395], [8.241, 4.316, 5.087], [0.747, 9.041, 7.954], [2.946, 3.972, 9.808], [0.427, 5.011, 12.914], [8.021, 7.631, 10.767], [7.177, 7.229, 13.409], [8.18, 1.117, 6.049], [0.695, 7.567, 5.676], [9.844, 1.242, 8.058], [0.072, 10.287, 5.855], [0.232, 5.026, 5.206], [1.711, 10.312, 9.974], [2.716, 5.594, 5.62], [6.854, 4.629, 5.901], [5.634, 1.477, 6.268], [7.288, 1.22, 8.459], [7.392, 3.27, 12.349], [9.772, 1.103, 6.407], [9.092, 10.235, 11.743], [5.046, 8.304, 6.848], [3.22, 8.6, 8.578], [7.22, 5.179, 10.478], [7.644, 6.51, 9.658], [6.85, 6.189, 6.411], [1.731, 8.88, 9.226], [0.929, 5.877, 7.635], [10.278, 2.436, 5.608], [0.711, 7.848, 11.87], [7.044, 1.832, 6.963], [10.503, 3.311, 17.09], [3.585, 3.194, 20.648], [6.121, 1.242, 17.414], [2.336, 6.686, 22.234], [6.439, 4.94, 22.658], [7.551, 4.806, 18.305], [3.378, 10.169, 18.532], [1.19, 4.937, 22.66], [2.337, 3.188, 22.234], [7.256, 9.906, 17.079], [8.834, 3.187, 20.648], [4.951, 7.067, 17.101], [10.246, 6.538, 17.069], [10.248, 8.436, 21.13], [7.586, 3.188, 22.234], [2.752, 3.06, 16.476], [3.473, 3.262, 18.519], [1.192, 8.437, 22.654], [4.999, 8.44, 21.13], [6.114, 10.19, 20.844], [4.769, 5.067, 18.886], [6.061, 5.327, 17.057], [7.304, 7.07, 17.157], [1.192, 1.438, 22.657], [8.833, 6.691, 20.647], [10.029, 1.431, 18.936], [3.256, 9.97, 14.55], [2.692, 8.005, 14.569], [3.633, 4.942, 22.606], [8.807, 6.557, 18.526], [0.862, 6.685, 20.844], [4.739, 1.4, 18.969], [2.21, 8.333, 18.66], [2.258, 4.919, 18.278], [8.68, 10.222, 18.558], [9.849, 8.406, 18.891], [0.864, 3.188, 20.844], [3.583, 10.188, 20.646], [4.485, 7.117, 14.198], [10.249, 4.936, 21.131], [4.55, 4.658, 15.263], [4.75, 8.454, 19.033], [0.855, 1.367, 17.151], [1.185, 1.279, 15.063], [8.884, 1.442, 22.606], [2.335, 10.187, 22.231], [0.743, 8.53, 17.125], [5.134, 3.189, 17.249], [4.908, 10.02, 17.202], [10.249, 1.439, 21.13], [6.441, 1.438, 22.659], [7.585, 6.689, 22.233], [8.905, 3.192, 18.501], [3.634, 8.438, 22.604], [3.382, 6.703, 18.39], [3.633, 1.44, 22.599], [2.372, 6.748, 16.466], [8.88, 4.94, 22.602], [4.999, 4.94, 21.131], [9.921, 4.919, 19.082], [8.884, 8.439, 22.606], [8.833, 10.19, 20.648], [1.021, 5.089, 16.515], [6.113, 3.189, 20.845], [3.584, 6.689, 20.647], [6.442, 8.441, 22.657], [7.841, 2.46, 16.836], [0.86, 10.187, 20.844], [10.044, 10.262, 17.055], [5.001, 1.438, 21.128], [7.587, 10.189, 22.235], [6.112, 6.69, 20.843], [7.459, 2.998, 15.205], [2.066, 7.93, 12.748], [2.252, 1.597, 18.621], [2.446, 0.871, 14.05], [3.504, 2.268, 14.078], [6.193, 8.505, 17.757], [7.224, 4.674, 15.487], [7.241, 8.535, 19.093], [0.775, 5.032, 14.513], [0.878, 8.455, 15.209], [5.846, 2.01, 15.262], [4.252, 3.09, 15.487], [8.818, 2.641, 14.482], [2.067, 10.178, 17.033]]}, "run_times": ["melt and quench of 2 cells with the learned potential PET-MAD, 64 runs (158 atoms): 4,164 to 5,514 s each on 4 vCPUs (AMD EPYC).", "r²SCAN relaxation, 128 runs (158 atoms): 107 to 878 s each on 16 vCPUs (AMD EPYC, Intel Xeon).", "HSE06 single point, 4 runs (158 atoms): 490 to 1,251 s each on 16 vCPUs (AMD EPYC, Intel Xeon)."]}